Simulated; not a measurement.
{"formula": "Na4Ag2BiP", "space_group": "Amm2", "property": "vacancy", "of": {"defect": "Bi vacancy", "charge": 0}, "method": {"name": "r²SCAN supercell, relaxed in a fixed cell", "program": "dft", "known_error": "In 25 pure metals the vacancy's energy was 0.3 eV from the measured one on average and up to 1.1 eV off, and five vacancies other than O's in compounds with a gap were 0.2 to 1.1 eV too low; no alloy or metallic compound was checked, and of magnetic compounds only two oxides, whose O vacancies were 0.3 and 0.9 eV too high."}, "notes": ["It is in a supercell of 64 atoms that repeats every 11.8 Å.", "In the compound the chemical potential of Bi is at most its element's, and wherever it is lower, the vacancy costs less by as much.", "This functional tends to spread electrons that may really be localised, with a distortion and a deep level, and no starting structure was made to localise a single one.", "Only the neutral defect was calculated, though in a crystal with a gap a charged one may cost less.", "The values leave out spin–orbit coupling.", "The remaining notes are on the crystal's structure and ground state.", "With spin–orbit coupling a gap in r²SCAN is usually too narrow, so it needn't be nearer the real one than the gap without."], "caution": "Some of these results are doubtful; see the notes after them.", "structure": {"cell": {"a": 5.655, "b": 9.04, "c": 7.658}, "sites": [["Na", "4d", 0, 0.171, 0], ["Na", "4e", 0.5, 0.1844, 0.2889], ["Ag", "4c", 0.2517, 0, 0.6805], ["Bi", "2a", 0, 0, 0.3683], ["P", "2b", 0.5, 0, 0.9422]], "relaxed_in": "r²SCAN", "starting_structure": "a calculated one from the Open Quantum Materials Database"}, "values": {"formation_energy_with_its_atom_put_in_its_element_eV": 2.43, "the_same_with_no_atom_moved_eV": 2.71, "element_as": "rhombohedral Bi (space group R-3m)", "change_of_net_moment_muB": null}, "ground_state": {"method": "r²SCAN", "program": "dft", "energy_above_hull_meV_per_atom": 18, "magnetic_order": "none"}, "notes_on_the_results": {"notes": ["Relaxing moves the nearest atoms: 2 Ag by 0.18 Å inwards; 8 Na by between 0.19 Å inwards and 0.12 Å outwards.", "It has no moment in this cell, where both spins share an odd number of electrons equally, though a lone vacancy would have at least one unpaired. The crystal's gap in r²SCAN is 0.90 eV, and the vacancy leaves 1.0 electrons in the conduction band or near it. Electrons or holes crowd the band of so small a cell, and an estimate of that, 0.18 eV, has been taken off the energy. Even so, the vacancy's energy can lie 0.5 eV from a lone one's.", "A learned potential (PET-OMat) gave DFT its first guess, and found no other low minimum by pushing the atoms around this vacancy.", "The remaining notes are on the crystal's structure and ground state.", "At its size, the gap in r²SCAN is typically 20 to 40% too narrow, by our tests, and can be under half the real one."]}, "run_times": {"this_property": ["The learned potential PET-OMat, relaxations of a supercell with a vacancy (63 atoms, 1 defect position): 43 s on 16 vCPUs (AMD EPYC).", "r²SCAN relaxation in a fixed cell, 2 runs (9 k-points, 5 steps): 44 s (64 atoms) and 68 s (63 atoms) on 16 vCPUs (Intel Xeon).", "r²SCAN single point, 4 runs (63 atoms): from 41 s (9 k-points) to 2.1 min (32 k-points) on 16 vCPUs (Intel Xeon), summing to 5.3 min.", "r²SCAN single point (8 atoms, 72 k-points): 13 s on 4 vCPUs (Intel Xeon).", "Together these used 2.1 vCPU-hours.", "Its runs, timed or not, include those on the perfect crystal, but not any shared ones behind its element's energy."]}}